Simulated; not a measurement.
{"formula": "TlTi2F7", "space_group": "Cmmm", "property": "magnetic ordering temperature, exchange couplings and magnons", "method": {"name": "r²SCAN+U (U = 1.4 eV on Ti) fit to collinear orders' energies, with a classical Monte Carlo", "program": "The DFT code and UppASD 6.0.2", "known_error": "On oxides and fluorides with a U it was mostly too low, and came within a quarter of the measured ordering temperature for 7 of 9 in our first test but only 1 of 11 in a second, where it gave 0.1 to 2 times the measured one, and it was far too high for a ferromagnetic iodide."}, "notes": ["The couplings are from the energies of collinear orders, with the relaxed crystal held. 16 runs were made, in cells of up to 20 atoms. The k-meshes have 36 to 72 points.", "The magnons are from linear spin-wave theory without anisotropy.", "The Curie–Weiss temperature is much rougher than an ordering temperature, and can have the wrong sign where couplings compete.", "A coupling's neighbours are the number of such pairs that an atom of its first site has, on average.", "With the same couplings, quantum spins S would have mean-field and Curie–Weiss temperatures (S + 1)/S times as large as these classical ones.", "With a U the couplings and magnons may still be too strong. Classical spins order too low, which can hide that in the temperature.", "The values leave out spin–orbit coupling.", "The remaining notes are on the crystal's structure and ground state.", "In our tests on five chlorides and bromides, the gap in r²SCAN with a U was up to 1.5 eV too narrow. We have tested no fluoride, whose gap may be several eV too narrow.", "r²SCAN+U can choose the wrong magnetic order, or give one to a crystal that really has none.", "A U can give moments to a compound with one d electron that really has none, as it does the metal SrVO₃, and VO₂, whose ions really pair."], "values": {"neel_temperature_K": 25, "mean_field_temperature_K": 62, "curie_weiss_temperature_K": -63, "model_keeps_the_order": true, "magnon_bandwidth_meV": 32, "fastest_magnon_speed_km_per_s": 16, "slowest_magnon_speed_km_per_s": 2.9, "mean_spins_with_what_they_induce_μB": {"Ti": 1.0}, "chief_couplings": [{"pair": "Ti–Ti", "distance_Å": 3.43, "neighbours": 2, "spins": "opposed", "J_meV": -0.44}, {"pair": "Ti–Ti", "distance_Å": 4.02, "neighbours": 2, "spins": "opposed", "J_meV": -5.29}, {"pair": "Ti–Ti", "distance_Å": 4.08, "neighbours": 1, "spins": "opposed", "J_meV": -4.76}, {"pair": "Ti–Ti", "distance_Å": 5.73, "neighbours": 2, "spins": "parallel", "J_meV": -0.02}, {"pair": "Ti–Ti", "distance_Å": 6.33, "neighbours": 2, "spins": "parallel", "J_meV": -0.04}]}, "structure": {"cell": {"a": 6.331, "b": 10.829, "c": 4.022}, "sites": [["Tl", "2a", 0, 0, 0], ["Ti", "4j", 0, 0.3115, 0.5], ["F", "2c", 0.5, 0, 0.5], ["F", "4i", 0, 0.3052, 0], ["F", "8q", 0.1931, 0.1491, 0.5]], "relaxed_in": "r²SCAN+U (U = 1.4 eV on Ti)", "starting_structure": "a calculated one from the Alexandria database"}, "ground_state": {"method": "r²SCAN+U", "program": "dft", "energy_above_hull_meV_per_atom": 16, "magnetic_order": "antiferromagnetic"}, "notes_on_the_results": {"notes": ["They are fitted to E = −Σ J e·e over pairs of unit vectors, so a positive J favours parallel spins. There are 7 couplings, out to 6.3 Å, which take in those of longer bonds. Of the couplings, 2 are too small to tell from none, and taken as none. The fit misses the energies by 0.00 meV per spin, where those energies span 16 meV per spin.", "All of one atom's couplings add up to: Ti +16.1 meV. In such a sum each counts as positive where it favours this order. In the model, parallel spins lie 16 meV per spin above this order, with the structure held.", "In the model this order is stable against every small turn, so no spiral, canting or other order lies lower."]}, "run_times": {"this_property": ["r²SCAN+U single point, 16 runs (spin-polarised): from 13 s (10 atoms, 72 k-points) to 44 s (20 atoms, 36 k-points) on 4 vCPUs (Intel Xeon), summing to 7.0 min.", "UppASD, classical Heisenberg Monte Carlo temperature scan with the model's ground state and spin waves (4 spins and 18 couplings per cell, supercells of some thousands of spins): 18 s on 16 vCPUs (AMD EPYC).", "Together these used 33 vCPU-minutes."]}}